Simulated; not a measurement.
{"formula": "Ti4Ni2O", "space_group": "Fd-3m", "property": "relaxed structure and ground state", "method": {"name": "revPBE", "program": "dft", "in_general": "The crystal is relaxed with density functional theory in a plane-wave PAW code, using revPBE, a GGA functional, with spin. DFT starts from a learned potential's guess (PET-MAD or PET-OMat) where that lies near the starting structure, and from the starting structure too where the guess goes far. A few collinear magnetic orders are tried wherever a moment survives, and the relaxation keeps the starting symmetry unless such an order lowers it. All this is at 0 K, for perfectly ordered crystals, without zero-point energy, spin–orbit coupling, a Hubbard U or long-range dispersion forces."}, "structure": {"origin_choice": 2, "cell": {"a": 11.4}, "sites": [["Ti", "16c", 0, 0, 0], ["Ti", "48f", 0.4425, 0.125, 0.125], ["Ni", "32e", 0.2116, 0.2116, 0.2116], ["O", "16d", 0.5, 0.5, 0.5]], "relaxed_in": "revPBE", "starting_structure": "a measured one from the Crystallography Open Database", "before_relaxation": {"space_group": "Fd-3m", "origin_choice": 2, "cell": {"a": 11.328}, "sites": [["Ti", "16c", 0, 0, 0], ["Ti", "48f", 0.437, 0.125, 0.125], ["Ni", "32e", 0.209, 0.209, 0.209], ["O", "16d", 0.5, 0.5, 0.5]]}}, "values": {"volume_Å3_per_atom": 13.23, "density_g_per_cm3": 5.83, "formation_energy_eV_per_atom": -1.01, "band_gap_eV": 0.0, "magnetic_order": "antiferromagnetic", "net_spin_moment_μB_per_formula_unit": 0.0, "largest_atomic_spin_moment_μB": 0.17}, "measured": ["Measured at an unlisted temperature: a = 11.328 Å (Transactions of the Metallurgical Society of AIME 227, 674, 1963; COD 1527849). The relaxed volume is 1.9% larger. In the measured cell, the relaxed fractional coordinates put every atom within 0.07 Å of its measured place."], "notes_on_the_results": {"notes": ["Relaxed Ti₄Ni₂O: space group Fd-3m, 28 atoms in the primitive cell, 13.23 Å³ per atom, 5.83 g/cm³", "Neighbours: Ti1 has 6 Ni at 2.49 Å and 6 Ti at 2.98 Å [icosahedron]. Ti2 has 2 O at 2.12 Å (144° apart), 4 Ni (2 at 2.64 and 2 at 2.98 Å) and 10 Ti (4 at 2.94, 2 at 2.98 and 4 at 3.05 Å). Ni has 9 Ti (3 at 2.49, 3 at 2.64 and 3 at 2.98 Å) and 3 Ni at 2.79 Å. O has 6 Ti at 2.12 Å [OTi₆ octahedron].", "Formation energy: −1.010 eV per atom, from hcp Ti (space group P6_3/mmc), ferromagnetic fcc Ni (space group Fm-3m) and O₂ molecules.", "Magnetism: undecided, since the lowest states are too close to rank with confidence. One has a net moment of 0.5 μB per formula unit, and the results here are for another, which is antiferromagnetic, with no net moment. Spins are parallel out to 2.94 Å, and opposed in all of the Ni–Ti2 pairs at 2.98 Å and in all of the Ti2–Ti2 pairs at 3.05 Å. The pairs that O bridges at over 140° are Ti–O–Ti at 4.24 Å (180°), all opposed. The moments within atomic spheres, whose radii are about 0.4 of each atom's shortest bond and so grow with it, are Ti2 ±0.17, Ni ±0.09 μB. DFT often gives a metal weak moments that the real one lacks, so these may not be real.", "This is the lowest state found from 21 collinear starts. On the structure relaxed from parallel spins, rougher runs with fewer k-points give the states these energies in meV per magnetic atom, by the share of Ti2–Ti2 pairs that are opposed: this order (all at 3.05 Å, none at 4.16 Å and all at 4.24 Å), −1.8; half at 3.05 Å, none at 4.16 Å and half at 4.24 Å (0.2 μB on only 5/12 of the Ti), −0.7; parallel, 0; all at 4.16 Å and all at 4.24 Å (0.2 μB on only 1/3 of the Ti), +1.3. With the full k-points, and relaxed only where that promised a gain, this state lies 1.7 meV per magnetic atom below parallel spins. This order promised next to none, so its structure is the one to which the parallel start relaxed. The list leaves out the state without moments, which lies at +2.0. The atoms that count as magnetic here are 3/4 of the Ti and all of the Ni.", "Band gap (revPBE): none, so it is a metal. The density of states at the Fermi level, averaged over about 0.1 eV, is 1.00 per eV per atom."]}, "run_times": {"this_calculation": ["revPBE single point, 5 runs (28 atoms): from 18 s (5×5×5 k-mesh, light settings) to 64 s (5×5×5 k-mesh, spin-polarised, light settings) on 4 vCPUs (Intel Xeon), summing to 2.9 min.", "revPBE single point, 20 runs (spin-polarised): from 12 s (28 atoms, 6×6×6 k-mesh) to 4.3 min (56 atoms, 108 k-points) on 16 vCPUs, summing to 17 min.", "revPBE relaxation (28 atoms, 5×5×5 k-mesh, spin-polarised, 6 steps): 22 s on 16 vCPUs (Intel Xeon).", "revPBE single point, 2 runs (28 atoms, 5×5×5 k-mesh, spin-polarised, light settings): 2.6 to 4.8 min each on 16 vCPUs (AMD EPYC).", "revPBE single point with band energies (28 atoms, 6×6×6 k-mesh, bands at 29 k-points, spin-polarised): 28 s on 16 vCPUs (AMD EPYC).", "Together these used 7.0 vCPU-hours."]}}